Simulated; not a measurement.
{"formula": "TaPd2Ag", "space_group": "P4/mmm", "property": "plasma frequency and Fermi velocity", "method": {"name": "r²SCAN", "program": "The DFT code and BoltzTraP2 26.3.1", "known_error": "In our tests on 28 metals, its plasma frequencies missed the measured ones by 13% in the median and were mostly too high, most of all in the magnets Fe and FeSn, at 1.7 and 2.6 times the measured."}, "notes": ["BoltzTraP2 interpolated the bands from 288 irreducible k-points. The sums over the Fermi surface are at 300 K, without spin–orbit coupling. The plasma frequency is Drude's, unscreened. All electrons are taken to have one mean free path λ, which isn't calculated. Correlations that make electrons heavier are left out."], "values": {"plasma_frequency_eV": 5.87, "rms_fermi_velocity_1e5_m_per_s": 6.33, "resistivity_times_mean_free_path_1e-16_ohm_m2": 9.73, "lowest_plasma_frequency_eV": 5.56, "highest_plasma_frequency_eV": 6.02, "resistivity_times_mean_free_path_along_best_axis_1e-16_ohm_m2": 8.94, "resistivity_times_mean_free_path_along_worst_axis_1e-16_ohm_m2": 11.8}, "structure": {"cell": {"a": 2.866, "c": 7.857}, "sites": [["Ta", "1a", 0, 0, 0], ["Pd", "2h", 0.5, 0.5, 0.2406], ["Ag", "1b", 0, 0, 0.5]], "relaxed_in": "r²SCAN", "starting_structure": "a calculated one from the Alexandria database"}, "ground_state": {"method": "r²SCAN", "program": "dft", "energy_above_hull_meV_per_atom": 94, "magnetic_order": "none"}, "notes_on_the_results": {"notes": ["The plasma frequency is 6.02 eV in the ab plane and 5.56 along c, with a root mean square of 5.87. On their own k-mesh, these sums have 0.53 states per eV and atom at the Fermi level.", "The resistivity times λ is 8.94 × 10⁻¹⁶ Ω m² in the ab plane and 11.8 along c, with a harmonic mean of 9.73."]}, "run_times": {"this_property": ["r²SCAN single point with band energies, 3 runs (4 atoms, 726 k-points): from 10 s (bands at 288 k-points) to 22 s (bands at 320 k-points) on 4 vCPUs, summing to 45 s.", "BoltzTraP2, band interpolation and Boltzmann transport, 2 runs (4 atoms, 5 bands): 11 s (115 irreducible k-points) and 11 s (288 irreducible k-points) on 4 vCPUs (AMD EPYC).", "Together these used 4.5 vCPU-minutes."]}}